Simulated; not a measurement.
{"formula": "TaMnRuGe", "space_group": "F-43m", "property": "band gap under pressure", "method": {"name": "r²SCAN, from cells of slightly less and more volume with the shape and atoms relaxed, at 0 K", "program": "dft", "known_error": "In our tests of r²SCAN on nine mostly stiff crystals without moments, the gap's dE/d ln V was on average 1.0 eV from the measured one and its dE/dP 7 meV per GPa, though a soft crystal's error per GPa can be many times that."}, "notes": ["The remaining notes are on the crystal's structure and ground state.", "In an intermetallic compound, boride, carbide or silicide of a transition metal, the gap in r²SCAN can be too wide as well as too narrow."], "caution": "Some of these results are doubtful; see the notes after them.", "values": {"gap_slope_with_pressure_meV_per_GPa": null, "gap_slope_with_log_volume_eV": null, "least_direct_gap_slope_with_log_volume_eV": null, "hydrostatic_bulk_modulus_GPa": 256}, "structure": {"cell": {"a": 6.038}, "sites": [["Ta", "4a", 0, 0, 0], ["Mn", "4c", 0.25, 0.25, 0.25], ["Ru", "4d", 0.75, 0.75, 0.75], ["Ge", "4b", 0.5, 0.5, 0.5]], "relaxed_in": "r²SCAN", "starting_structure": "a calculated one from the Open Quantum Materials Database"}, "ground_state": {"method": "r²SCAN", "program": "dft", "energy_above_hull_meV_per_atom": 96, "band_gap_eV": 0.05, "band_gap_with_spin_orbit_eV": 0.0, "magnetic_order": "none"}, "notes_on_the_results": {"notes": ["With 1% less and more volume (steps of 0.01 in ln V), and the shape and atoms relaxed, the pressure changes by +2.62 and −2.51 GPa, which is a bulk modulus of 256 GPa.", "The r²SCAN gap falls under 0.05 eV, which counts as none, when squeezed, so no slope is given. From the squeezed cell to the stretched one, the conduction bands begin 0.031, 0.052 and 0.071 eV above the top of the valence bands.", "Spin–orbit coupling closes the gap in r²SCAN, so these values, which leave it out, may be far off."]}, "run_times": {"this_property": ["r²SCAN relaxation in a fixed cell, 3 runs (4 atoms, 16×16×16 k-mesh, 1 step): 13 to 16 s each on 4 vCPUs (AMD EPYC), summing to 43 s.", "r²SCAN single point with band energies, 2 runs (4 atoms, 9×9×9 k-mesh): 11 s (bands at 145 k-points) and 12 s (bands at 132 k-points) on 4 vCPUs (AMD EPYC).", "Together these used 4.4 vCPU-minutes."]}}